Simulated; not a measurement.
{"formula": "ScPd2Au", "space_group": "P4/mmm", "property": "plasma frequency and Fermi velocity", "method": {"name": "r²SCAN", "program": "The DFT code and BoltzTraP2 26.3.1", "known_error": "In our tests on 28 metals, its plasma frequencies missed the measured ones by 13% in the median and were mostly too high, most of all in the magnets Fe and FeSn, at 1.7 and 2.6 times the measured."}, "notes": ["BoltzTraP2 interpolated the bands from 294 irreducible k-points. The sums over the Fermi surface are at 300 K, without spin–orbit coupling. The plasma frequency is Drude's, unscreened. All electrons are taken to have one mean free path λ, which isn't calculated. Correlations that make electrons heavier are left out."], "values": {"plasma_frequency_eV": 2.84, "rms_fermi_velocity_1e5_m_per_s": 5.08, "resistivity_times_mean_free_path_1e-16_ohm_m2": 38.4, "lowest_plasma_frequency_eV": 2.8, "highest_plasma_frequency_eV": 2.92, "resistivity_times_mean_free_path_along_best_axis_1e-16_ohm_m2": 34.3, "resistivity_times_mean_free_path_along_worst_axis_1e-16_ohm_m2": 40.9}, "structure": {"cell": {"a": 4.076, "c": 3.907}, "sites": [["Sc", "1a", 0, 0, 0], ["Pd", "2e", 0, 0.5, 0.5], ["Au", "1c", 0.5, 0.5, 0]], "relaxed_in": "r²SCAN", "starting_structure": "a calculated one from the Open Quantum Materials Database"}, "ground_state": {"method": "r²SCAN", "program": "dft", "energy_above_hull_meV_per_atom": 0, "magnetic_order": "none"}, "notes_on_the_results": {"notes": ["The plasma frequency is 2.80 eV in the ab plane and 2.92 along c, with a root mean square of 2.84. On their own k-mesh, these sums have 0.19 states per eV and atom at the Fermi level.", "The resistivity times λ is 40.9 × 10⁻¹⁶ Ω m² in the ab plane and 34.3 along c, with a harmonic mean of 38.4."]}, "run_times": {"this_property": ["r²SCAN single point with band energies, 3 runs (4 atoms, 640 k-points): from 9 s (bands at 115 k-points) to 17 s (bands at 320 k-points) on 4 vCPUs (AMD EPYC), summing to 40 s.", "BoltzTraP2, band interpolation and Boltzmann transport, 2 runs (4 atoms, 3 bands): 8 s (115 irreducible k-points) and 9 s (294 irreducible k-points) on 4 vCPUs (AMD EPYC).", "Together these used 3.8 vCPU-minutes."]}}